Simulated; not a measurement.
{"formula": "Cd4TeSe3", "space_group": "P-43m", "property": "point defect", "of": {"defect": "Te vacancy"}, "method": {"name": "HSE06 supercell at one k-point, with the atoms relaxed from where r²SCAN+rVV10 left them after a search in PBEsol, and corrected for its size, with r²SCAN+rVV10's changes of energy in a larger supercell of 96 atoms", "program": "VASP 6.6.1, with our DFT code for the band gap and the permittivities, and pydefect 0.10.1 for the correction", "known_error": "Seven anion vacancies' levels were 0.5 eV from measured ones on average; those tests had no larger supercell and no relaxation in the hybrid."}, "notes": ["Charges from +2 to −2 were calculated, in a supercell of 48 atoms whose images lie 10.7 Å apart. There, at one mean-value k-point, away from Γ, VASP relaxed 13 defect structures with PBEsol, and then, with r²SCAN+rVV10, the best at each charge that the defect held. A relaxation stops, often at its first step in the second functional, once it is predicted to gain under 4 meV more in the first or 8 meV in the second, and that gain is counted. One that runs out of steps may have up to 50 meV left. The size correction (after Kumagai and Oba) uses a static permittivity of 10.2.", "The remaining notes are on the crystal's structure and ground state.", "Without spin–orbit coupling, a narrow gap in r²SCAN+rVV10 of a compound of Sb, Te, Hg or Tl can be too wide as well as too narrow.", "With spin–orbit coupling a gap in r²SCAN+rVV10 is usually too narrow, so it needn't be nearer the real one than the gap without."], "caution": "Some of these results are doubtful; see the notes after them.", "structure": {"cell": {"a": 6.206}, "sites": [["Cd", "4e", 0.2589, 0.2589, 0.2589], ["Te", "1a", 0, 0, 0], ["Se", "3c", 0, 0.5, 0.5]], "relaxed_in": "r²SCAN+rVV10", "starting_structure": "an ordered model of a disordered alloy, made by putting other elements into a structure from the Materials Project or the Crystallography Open Database and relaxing it with the learned potential PET-OMat"}, "values": {"host_band_gap_eV": 1.42, "stable_charges": [2, 0], "transition_levels": [{"charges": "+2/0", "above_valence_band_eV": 0.98, "below_conduction_band_eV": 0.44}]}, "ground_state": {"method": "r²SCAN+rVV10", "program": "our DFT code", "energy_above_hull_meV_per_atom": 11, "magnetic_order": "none"}, "notes_on_the_results": {"notes": ["VASP then relaxed the perfect cell and five of the defect's structures in HSE06, on the same lattice but without dispersion forces. The perfect cell's atoms moved by up to 0.01 Å, which gained 0.00 eV, and the defect's structures were given the same moves beforehand. The valence-band top is the perfect cell's highest level, moved by r²SCAN's step from its k-point to the true top. The gap of 1.42 eV is HSE06's by our DFT code on r²SCAN's structure, plus the 0.02 eV by which relaxing widened it at the cell's k-point. These values leave out spin–orbit coupling, which narrows the ground state's gap by 0.16 eV.", "With r²SCAN+rVV10, VASP also relaxed the states that are stable or nearly so in a larger supercell, of 96 atoms whose images lie 15.2 Å apart, and corrected them likewise. That changed their energies by 0.00 eV at +2, −0.03 eV at +1, −0.27 eV at 0 and −0.10 eV at −1. HSE06 wasn't run in that cell, and its energies at those charges are given the same changes. A still larger cell might move a level by up to as much again, either way.", "As the Fermi level rises through the gap, the defect's charge goes from +2 to 0. (+2/0) lies 0.98 eV above the valence-band top and 0.44 eV below the conduction-band bottom. It takes more than one electron at once (negative U), and there the charge +1 lies 0.38 eV higher by a hydrogen-like estimate. No negative state was found to be stable in the gap.", "Counting from the valence-band top, the study from r²SCAN+rVV10's energies, in HSE06's gap of 1.40 eV on r²SCAN's structure, has (+2/0) at 0.74 eV.", "At a charge of +2, its 4 nearest Cd (at first 2.78 Å away) move about 0.45 Å outwards. At a charge of 0, its 4 nearest Cd (at first 2.78 Å away) move by up to 0.1 Å outwards and 0.9 Å inwards.", "The defect's own relaxation in HSE06 gained 0.00 eV at +2, 0.01 eV at +1, 0.06 eV at 0, 0.01 eV at −1 and 0.02 eV at −2.", "Another form of this crystal is 3 meV per atom lower, so this one may be unstable to a distortion that this supercell can't hold."]}, "run_times": {"this_property": ["Our DFT code, r²SCAN single point, 2 runs (8 atoms): 8 s (54 k-points) and 12 s (256 k-points) on 4 vCPUs (AMD EPYC).", "Our DFT code, r²SCAN single point with band energies, 3 runs (8 atoms, 5×5×5 k-mesh): from 9 s (bands at 2 k-points) to 17 s (bands at 36 k-points) on 4 vCPUs (AMD EPYC), summing to 36 s.", "Our DFT code, HSE06 single point with band energies (8 atoms, 54 k-points, bands at 1 k-point): 26 s on 16 vCPUs (AMD EPYC).", "Our DFT code, r²SCAN DFPT Γ-point phonons, permittivity and Born charges with their ground state (8 atoms, 5×5×5 k-mesh, 7×7×7 k-mesh for the density and further k-points of its own for the field's response): 76 s on 16 vCPUs (AMD EPYC).", "pydefect, finite-size charge corrections, 21 runs: 2 to 3 s each on 4 vCPUs (AMD EPYC), summing to 43 s.", "Its runs, timed or not, include those on the perfect crystal, and the semilocal search for the defect's structures."]}}